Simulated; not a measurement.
{"formula": "IrPtZn2", "space_group": "P4/mmm", "property": "orbital make-up of the electronic states", "method": {"name": "r²SCAN, with Löwdin's projections of the states", "program": "our DFT code", "known_error": "In our tests on 61 crystals, our DFT code and VASP agreed within 0.05 eV on a centre and 1 point on a share nine times in ten, but another choice of orbitals often changes a share by 10 to 60% of itself, and typically moves a centre by 0.1 eV, or by 0.3 for an early metal's d and 0.7 for a metal's p."}, "notes": ["Our DFT code projects the states on free atoms' orbitals, made orthogonal by Löwdin's method, and our own script averages over energy, so counts and shares are approximate.", "A shell's centre is the mean energy of the middle 80% of its filled states, over all its element's atoms, and its marks are the means around their 10% and 90% points. Its count includes its share of the bonds, so a formally empty shell has one too.", "In our tests against measurement (in arXiv:1505.05245 and arXiv:2007.11150), r²SCAN put the d states of Zn and Cd 1.6 to 3.2 eV too high.", "Energies are from the Fermi level, and states are counted down to −12 eV, or −17 for Zn 3d. A shell may have gaps between its marks, so its centre is a mean and needn't be a level. Weight in a distant band can pull a mark far out, and the centre too.", "Densities of states are of both spins, and are converged to about 5%, except beside narrow peaks and in dips. Those at the Fermi level are averaged over about 0.1 eV, so beside a steep edge they take in its tail.", "The rest of the states lies in shells that aren't named, such as most elements' outer s, or in no orbital, as between the atoms. Most metals' empty p shells aren't projected on, so their neighbours' counts and shares take in part of that weight.", "These states are calculated without spin–orbit coupling, which would split Ir 5d and Pt 5d."], "values": {"filled_shells": {"Ir 5d": {"electrons_per_atom": 8.5, "centre_eV": -2.33, "lower_mark_eV": -5.6, "upper_mark_eV": -0.6}, "Pt 5d": {"electrons_per_atom": 9.3, "centre_eV": -3.29, "lower_mark_eV": -6.1, "upper_mark_eV": -1.4}, "Zn 3d": {"electrons_per_atom": 10.0, "centre_eV": -7.05, "lower_mark_eV": -7.6, "upper_mark_eV": -5.8}}, "states_at_the_fermi_level_per_eV_per_atom": 0.28, "mean_states_per_eV_per_atom_in_ranges_from_the_fermi_level": {"−1.5 to 0 eV": 0.85, "−0.3 to 0 eV": 0.36, "0 to 0.3 eV": 0.23, "0 to 1.5 eV": 0.24}, "shares_at_the_fermi_level_percent": {"Ir 5d": 43, "Pt 5d": 24, "Zn 3d": 3, "the rest": 31}, "states_at_the_fermi_level_per_eV_per_atom_of_its_element": {"Ir 5d": 0.48, "Pt 5d": 0.27, "Zn 3d": 0.014}}, "structure": {"cell": {"a": 3.034, "c": 5.988}, "sites": [["Ir", "1a", 0, 0, 0], ["Pt", "1b", 0, 0, 0.5], ["Zn", "2h", 0.5, 0.5, 0.2435]], "relaxed_in": "r²SCAN", "starting_structure": "a calculated one from the Alexandria database"}, "ground_state": {"method": "r²SCAN", "program": "our DFT code", "energy_above_hull_meV_per_atom": 21, "magnetic_order": "none"}, "notes_on_the_results": {"notes": ["Within 1.5 eV of the Fermi level the density of states, per eV and atom and averaged over about 0.1 eV, is highest (1.44) at −1.10 eV. Within 1.5 eV of the Fermi level it is lowest (0.18) at +0.70 eV."]}, "run_times": {"this_property": ["Our DFT code, r²SCAN single point with density of states (4 atoms, 864 k-points, 5,324-point k-mesh for the density of states): 30 s on 4 vCPUs (Intel Xeon)."]}}